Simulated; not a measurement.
{"formula": "Ti4CoSn", "space_group": "P4/mcc", "property": "relaxed structure and formation energy", "method": {"name": "r²SCAN", "program": "dft", "known_error": "On alloys and other crystals with few anions or none in our tests, it missed measured formation enthalpies by 0.05 eV per atom and volumes by 1.5% on average. Its competing phases and elements may have used any of our builds. Put on one zero, their energies agreed within 0.13 meV per atom in nine of ten, but about one magnetic run in fifty ended in another state."}, "notes": ["The values with spin–orbit coupling rest on a further run, with no atom moved and the spins started along c. All the others leave it out.", "The hull is built from a list of measured and predicted phases of these elements, in the same method. Most of those were relaxed by a learned potential and then loosely by DFT, which in a few left the potential's cell as it was.", "In our tests the cohesive energies of 22 transition metals missed by 0.4 eV per atom on average, and a compound carries its elements' errors in proportion.", "The states at the Fermi level are averaged over about 0.1 eV.", "The formation energy is relative to ω-Ti (lower in r²SCAN than its usual form), ferromagnetic fcc Co (lower in r²SCAN than its usual form) and grey Sn.", "Our list of phases has no other structure of this formula, so none was compared.", "r²SCAN puts the magnetic metals Cr, Fe and Co too low in energy beside many of their compounds, so one that has been made can seem unstable, most of all where that element is among its competing phases. In our tests, the formation energies of CoSb, Co₂P, Zr₂Co, HfCo₂, FeGe, FeSi and Cr₃Si lay about 0.1 to 0.2 eV per atom above measured ones, but those of Pt's alloys with Cr or Fe (CrPt₃, FePt, FePt₃ and Fe₃Pt) lay about as far below. r²SCAN puts grey tin, the reference for Sn, about 0.1 eV per atom too far below white tin, the metal (against the real difference in Mehl et al., arXiv:2010.07168). So a metal's formation energy can be about 0.1 eV too high for each Sn atom, as our fit to measured intermetallics also finds, with a wide scatter. That changes its energy above the hull only where elemental Sn is a competing phase."], "caution": "Some of these results are doubtful; see the notes after them.", "structure": {"cell": {"a": 6.202, "c": 5.34}, "sites": [["Ti", "8m", 0.1325, 0.3178, 0], ["Co", "2a", 0, 0, 0.25], ["Sn", "2c", 0.5, 0.5, 0.25]], "relaxed_in": "r²SCAN", "before_relaxation": {"source": "a guess, made by putting other elements into a structure that a learned potential had relaxed, and scaling its cell", "space_group": "P4/mcc", "cell": {"a": 6.285, "c": 5.12}, "sites": [["Ti", "8m", 0.1508, 0.3324, 0], ["Co", "2a", 0, 0, 0.25], ["Sn", "2c", 0.5, 0.5, 0.25]]}}, "values": {"formation_energy_eV_per_atom": -0.15, "energy_above_hull_meV_per_atom": 215, "cohesive_energy_eV_per_atom": 4.6, "band_gap_eV": 0.0, "states_at_fermi_level_per_eV_per_atom": 1.01, "unenhanced_sommerfeld_coefficient_mJ_per_K2_per_mol_of_atoms": 2.39, "density_g_per_cm3": 5.97, "volume_Å3_per_atom": 17.12, "magnetic_order": "antiferromagnetic", "kind_of_order_is_decided_in_this_method": false, "net_moment_μB_per_formula_unit": 0.0, "formation_energy_with_spin_orbit_eV_per_atom": -0.151, "band_gap_with_spin_orbit_eV": 0.0, "states_at_fermi_level_with_spin_orbit_per_eV_per_atom": 1.01, "dimensions_of_bonding": 3, "is_polar": false, "nearest_neighbours_Å": {"Ti–Co": 2.52, "Sn–Sn": 2.67}, "neighbours": {"Ti": "2 Co at 2.52 Å (64° apart), 11 Ti at 2.79 to 3.60 Å and 2 Sn at 2.87 Å", "Co": "8 Ti at 2.52 Å and 2 Co at 2.67 Å", "Sn": "2 Sn at 2.67 Å and 8 Ti at 2.87 Å"}, "lowest_mixture_of_other_formulas": [{"formula": "Ti3Sn", "space_group": "Pm-3n", "share_of_atoms": 0.667, "formation_energy_eV_per_atom": -0.344, "structure_is_by_analogy": true}, {"formula": "TiCo", "space_group": "Pm-3m", "share_of_atoms": 0.333, "formation_energy_eV_per_atom": -0.408, "structure_is_from": "the Materials Project"}], "energy_above_that_mixture_meV_per_atom": 215}, "notes_on_the_results": {"notes": ["DFT reaches this structure both by itself and after a learned potential has taken the relaxation's first steps. No distortion of lower symmetry was looked for, except any that an order of spins or orbitals brings, so the crystal may be unstable against one.", "The magnetic order is undecided, since the lowest states are too close to rank with confidence. DFT often gives a metal weak moments that the real one lacks, so this one's may not be real."]}, "run_times": {"relaxation_and_ground_state": ["The learned potential PET-OMat, first guess at the structure, which DFT may not use (12 atoms): 10 s on 4 vCPUs (AMD EPYC).", "r²SCAN single point, 24 runs (12 atoms): from 11 s (160 k-points, light settings) to 63 s (160 k-points, spin-polarised, light settings) on 4 vCPUs (AMD EPYC), summing to 14 min.", "r²SCAN single point, 55 runs (spin-polarised): from 13 s (24 atoms, 80 k-points, light settings) to 43 s (12 atoms, 160 k-points, light settings) on 16 vCPUs (AMD EPYC), summing to 21 min.", "r²SCAN relaxation, 7 runs (12 atoms, spin-polarised): from 13 s (72 k-points, 6 steps) to 81 s (180 k-points, 13 steps) on 16 vCPUs (AMD EPYC), summing to 3.7 min.", "r²SCAN single point with band energies (12 atoms, 432 k-points, bands at 201 k-points, spin-polarised): 36 s on 16 vCPUs (AMD EPYC).", "r²SCAN single point with density of states (12 atoms, 108 k-points, 864-point k-mesh for the density of states, spin-polarised): 18 s on 16 vCPUs (AMD EPYC).", "r²SCAN+SOC single point with density of states (12 atoms, 108 k-points, 864-point k-mesh for the density of states): 46 s on 16 vCPUs (AMD EPYC).", "Together these used 8.0 vCPU-hours."]}}